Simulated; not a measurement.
{"formula": "CaAl2Si2", "space_group": "P6_3/mmc", "property": "Bader charges", "method": {"name": "r²SCAN, with Bader's analysis of the density", "program": "our DFT code", "known_error": "In our tests on over 100 crystals, our DFT code's and VASP's mean charges of an element differed by 0.01 e in the median, and by about 0.3 e at most, in perchlorates, where our DFT code's match a calculation with all the electrons."}, "notes": ["A Bader charge is not an oxidation state: in a salt it's usually smaller, and in an alloy it also counts how the atoms share the space.", "Our own script averages the atoms' charges, and gives any maximum of the density on a bond between two like atoms of a non-metal or metalloid to those atoms.", "Electrons between the atoms, as in an electride, count as an atom's unless the density has a maximum there."], "values": {"mean_charges_e": {"Ca": 1.4, "Al": 1.85, "Si": -2.55}, "mean_basin_volumes_Å3": {"Ca": 14.6, "Al": 8.4, "Si": 37.1}}, "structure": {"cell": {"a": 4.141, "c": 14.238}, "sites": [["Ca", "2b", 0, 0, 0.25], ["Al", "4f", "1/3", "2/3", 0.065], ["Si", "4f", "1/3", "2/3", 0.6161]], "relaxed_in": "r²SCAN", "starting_structure": "a calculated one from the Alexandria database"}, "ground_state": {"method": "r²SCAN", "program": "our DFT code", "energy_above_hull_meV_per_atom": 35, "magnetic_order": "none"}, "notes_on_the_results": {"notes": ["The remaining notes are on the crystal's structure and ground state.", "The crystal lies 35 meV per atom above another structure of this formula, a measured one (COD 1529999) in space group P-3m1."]}, "run_times": {"this_property": ["Our DFT code, r²SCAN single point with Bader charges (10 atoms, 576 k-points): 14 s on 4 vCPUs (AMD EPYC)."]}}